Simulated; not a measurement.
{"formula": "Ba2CoWO6", "space_group": "Fm-3m", "property": "lattice thermal conductivity", "of": {"temperature_K": 300}, "method": {"name": "the phonons' Boltzmann equation with three-phonon, four-phonon and isotope scattering but none by spins, and wave-like tunnelling between branches, on forces from r²SCAN+U", "program": "The DFT code, phono3py 4.13 and FourPhonon 1.3, with our own scripts for the force constants", "known_error": "In our test of r²SCAN near 300 K on 44 crystals that are bonded in three dimensions, it lay typically 13% above single crystals' measured values and 50% above polycrystals', and one in ten was off by a factor of 2. None of those was a metal or a magnet, or held hydrogen."}, "notes": ["The conductivity is a mean over directions, for the perfect lattice as it is at 0 K, whether or not that survives to this temperature.", "The force constants were fitted to the forces in 26 randomly displaced supercells, with Born charges found by perturbation theory with PBEsol+U, on the crystal as relaxed in that, with a U of 3.32 eV on Co and 6.2 eV on W.", "The strongest bonds set the cubic forces' share, which says little of a loosely held atom.", "The carriers' medians are weighted by the heat that each mode carries, and that of the free path needn't be the product of the other two. These medians follow whichever modes still carry the heat, so more scattering can raise them.", "Branches are counted from the lowest at each wavevector.", "The phonons' mesh has 729 wavevectors, and a listed mode's share of the heat is that of all its equivalent wavevectors together. The modes nearest Γ also stand for the longer waves that the mesh misses, so their shares, and those of the lowest frequencies, depend on the mesh.", "Tunnelling between branches is in the conductivity, and is left out of the shares of the heat and of the medians.", "The grains' walls are taken to scatter every phonon.", "The heat capacity and the diffusivity too are the vibrations' alone.", "Wavevectors q are in the reciprocal axes of the conventional cell.", "The values leave out spin–orbit coupling.", "The remaining notes are on the crystal's structure and ground state.", "In our tests on oxides, the gap in r²SCAN with a U missed measured ones by 0.5 eV on average, and was about as often too wide as too narrow.", "r²SCAN+U can choose the wrong magnetic order, or give one to a crystal that really has none."], "values": {"conductivity_W_per_m_K": 5.9, "isotopically_pure_conductivity_W_per_m_K": 6.0, "conductivity_in_100_nm_grains_W_per_m_K": 4.3, "frequency_below_which_heat_is_carried_in_100_nm_grains_cm-1": {"50%": 86, "90%": 369}, "percent_of_heat_by_the_lowest_three_branches_in_100_nm_grains": 55, "lattice_thermal_diffusivity_mm2_per_s": 2.4, "isochoric_heat_capacity_MJ_per_m3_K": 2.51, "heat_carriers": {"median_free_path_nm": 23, "median_speed_km_per_s": 2.7, "median_lifetime_ps": 8.9, "percent_of_heat_capacity_that_carries_half_the_heat": 1.2}, "frequency_below_which_heat_is_carried_cm-1": {"50%": 73, "90%": 339}, "percent_of_heat_by_frequency_cm-1": {"0 to 50": 35, "50 to 100": 30, "100 to 150": 12, "150 to 200": 7, "200 to 250": 3, "250 to 300": 1, "300 to 350": 4, "350 to 400": 3, "400 to 450": 2, "over 450": 3}, "percent_of_heat_by_branch": {"1": 18, "2": 19, "3": 29, "4": 1, "5": 2, "6": 3, "7 to 30": 27}, "modes_that_carry_the_most_heat": [{"branch": 3, "at": "q = (1/9, 1/9, 1/9)", "equivalent_wavevectors": 8, "frequency_cm-1": 45, "speed_km_per_s": 5.6, "lifetime_ps": 28, "percent_of_heat": 9.3}, {"branch": 3, "at": "q = (1/3, 1/9, 1/9)", "equivalent_wavevectors": 24, "frequency_cm-1": 79, "speed_km_per_s": 4.7, "lifetime_ps": 11, "percent_of_heat": 5.6}, {"branch": 3, "at": "q = (2/9, 2/9, 0)", "equivalent_wavevectors": 12, "frequency_cm-1": 70, "speed_km_per_s": 5.0, "lifetime_ps": 16, "percent_of_heat": 4.8}, {"branch": 2, "at": "q = (2/9, 0, 0)", "equivalent_wavevectors": 6, "frequency_cm-1": 30, "speed_km_per_s": 3.2, "lifetime_ps": 58, "percent_of_heat": 4.4}, {"branch": 1, "at": "q = (2/9, 0, 0)", "equivalent_wavevectors": 6, "frequency_cm-1": 30, "speed_km_per_s": 3.2, "lifetime_ps": 58, "percent_of_heat": 4.4}, {"branch": 3, "at": "q = (2/9, 0, 0)", "equivalent_wavevectors": 6, "frequency_cm-1": 46, "speed_km_per_s": 5.0, "lifetime_ps": 15, "percent_of_heat": 2.8}, {"branch": 3, "at": "q = (2/9, 2/9, 2/9)", "equivalent_wavevectors": 8, "frequency_cm-1": 86, "speed_km_per_s": 4.6, "lifetime_ps": 17, "percent_of_heat": 2.7}, {"branch": 2, "at": "q = (2/9, 2/9, 0)", "equivalent_wavevectors": 12, "frequency_cm-1": 42, "speed_km_per_s": 3.0, "lifetime_ps": 21, "percent_of_heat": 2.4}], "heat_capacity_weighted_anharmonic_linewidth_percent_of_frequency": 1.7, "cubic_forces_at_classical_thermal_displacements_percent_of_harmonic": 16, "four_phonon_percent_of_heat_carrying_phonons_scattering": 7, "tunnelling_percent_of_conductivity": 5}, "structure": {"cell": {"a": 8.126}, "sites": [["Ba", "8c", 0.25, 0.25, 0.25], ["Co", "4a", 0, 0, 0], ["W", "4b", 0.5, 0.5, 0.5], ["O", "24e", 0.2627, 0, 0]], "relaxed_in": "r²SCAN+U (U = 2.3 eV on Co and 3 eV on W)", "starting_structure": "a measured one from the Crystallography Open Database"}, "ground_state": {"method": "r²SCAN+U", "program": "dft", "energy_above_hull_meV_per_atom": 0, "magnetic_order": "antiferromagnetic"}, "notes_on_the_results": {"notes": ["The forces are those of the antiferromagnetic state that was calculated, at 0 K. Its spins or orbitals then have less symmetry than the crystal, so the fit averages the force constants over their domains, and misses the harmonic forces by 2.4%. Heat that the spins carry is left out, and so is their scattering of phonons. That scattering would lower the lattice's part, above all where the spins are disordered. In our test at 300 K, MnF₂, MnO and MnTe, and NiO and Fe₂O₃ with a U, came out at 0.7 to 1.4 times their measured conductivities, but Cr₂O₃ at 3.4 times.", "The conductivity would be 8% higher without four-phonon scattering, and unchanged in the relaxation-time approximation.", "Our own correction for the longest sound waves, which phono3py's mesh samples poorly, gives 13% of the conductivity.", "Tunnelling isn't calculated again for the mean values without four-phonon scattering, with one isotope of each element and in grains, but is held at 0.28 W/(m K).", "By the fitted force constants, the lowest optical mode at Γ is 120 cm⁻¹, with 100% of its kinetic energy on Ba; and the lowest mode of the waves that double the cell, at L, is 76 cm⁻¹, moving the atoms mostly across the wavevector, with 58% of its kinetic energy on Ba, 31% on W and 11% on O.", "A separate calculation of its harmonic spectrum, by frozen waves, found no imaginary mode at its own wavevectors."]}, "run_times": {"this_property": ["Drawing of randomly displaced supercells: 1 s on 4 vCPUs (AMD EPYC).", "r²SCAN+U single point, 30 runs (spin-polarised): from 42 s (60 atoms, 2×2×2 k-mesh) to 10 min (100 atoms, 2×2×2 k-mesh) on 16 vCPUs (AMD EPYC), summing to 71 min.", "PBEsol+U single point, 4 runs (20 atoms, spin-polarised): from 11 s (24 k-points, light settings) to 22 s (32 k-points) on 4 vCPUs (AMD EPYC), summing to 67 s.", "PBEsol+U search for the lowest filling of the orbitals, 2 runs (20 atoms, 15 k-points, spin-polarised, light settings): 9 to 72 s each on 4 vCPUs (AMD EPYC).", "PBEsol+U relaxation, 2 runs (20 atoms, spin-polarised): 18 s (32 k-points, 7 steps) and 21 s (160 k-points, 2 steps) on 16 vCPUs (AMD EPYC).", "PBEsol+U single point with band energies, 4 runs (20 atoms, 160 k-points, spin-polarised): from 23 s (bands at 10 k-points) to 27 s (bands at 91 k-points) on 16 vCPUs (AMD EPYC), summing to 99 s.", "PBEsol+U DFPT permittivity and Born charges with their ground state (20 atoms, 64 k-points, 64-point k-mesh for the field's response in a reduced basis, spin-polarised): 3.6 min on 16 vCPUs (AMD EPYC).", "phono3py and FourPhonon, phonon Boltzmann transport with three-phonon scattering and randomly sampled four-phonon processes, after a fit of force constants to given forces (10 atoms, 729 three-phonon q-points): 55 s on 16 vCPUs (AMD EPYC).", "Together these used 21 vCPU-hours."]}}